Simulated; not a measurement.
{"formula": "Ca2Fe2O5", "space_group": "Pnma", "property": "the elastic constants, and the bulk, shear and Young's moduli", "method": {"name": "small strains, starting from the crystal as relaxed in vdW-DF2", "program": "VASP 6.6.1", "run_in": "vdW-DF2", "as_run": ["VASP strained the relaxed crystal, in vdW-DF2."], "in_general": "The cell is strained slightly along each independent direction, its atoms are relaxed, and the elastic constants are read from the stresses, in the ground state's own method and magnetic order. The moduli are Hill's means for a dense polycrystal at 0 K. They say how a perfect crystal gives at first, and nothing of when it yields or breaks. Our DFT code, VASP or ABINIT gives the forces and stresses, and our own scripts fit the constants to them. Outside our DFT code they also relax the atoms, and they correct VASP's stress for its cutoff."}, "notes": ["VASP strained the relaxed crystal, in vdW-DF2."], "structure": {"cell": {"a": 5.582, "b": 15.025, "c": 5.639}, "sites": [["Ca", "8d", 0.0415, 0.1112, 0.4841], ["Fe", "4a", 0, 0, 0], ["Fe", "4c", 0.0547, 0.25, 0.9421], ["O", "4c", 0.3948, 0.25, 0.8668], ["O", "8d", 0.0321, 0.6417, 0.9179], ["O", "8d", 0.2151, 0.5204, 0.285]], "relaxed_in": "vdW-DF2", "starting_structure": "a measured one from the Crystallography Open Database"}, "values": {"bulk_modulus_in_GPa": 114, "shear_modulus_in_GPa": 47, "Young's_modulus_in_GPa": 124}, "notes_on_the_results": {"notes": ["Elastic constants in GPa (atoms relaxed under strains of about 1%, x along a and y in the plane of a and b): C₁₁ = 178, C₁₂ = 86.0, C₁₃ = 77.6, C₂₂ = 168, C₂₃ = 86.5, C₃₃ = 180, C₄₄ = 56.7, C₅₅ = 35.8, C₆₆ = 54.0.", "A polycrystal, by Hill's mean: bulk modulus 114 GPa, shear modulus 47.0 GPa, Young's modulus 124 GPa, Poisson's ratio 0.32."]}, "run_times": {"this_calculation": ["The learned potential PET-OMat, finite-difference Hessian to precondition DFT's relaxation, 7 runs (36 atoms): 17 to 19 s each on 4 vCPUs (AMD EPYC), summing to 2.2 min.", "VASP, vdW-DF2 relaxation in a fixed cell for the elastic constants, 7 runs (36 atoms, 400 k-points, spin-polarised): from 3.7 h (3 steps) to 11 h (5 steps) on 32 vCPUs, summing to 44 h.", "Together these used 1407 vCPU-hours."]}}